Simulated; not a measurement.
{"material": "amorphous SiO₂/largely crystalline HfO₂ with an oxide layer of 75% Nb and 25% Li", "family": "dipole layers between amorphous silica and largely crystalline hafnia", "design": {"dopant": "Li", "codopant": "Nb", "share": 75}, "added_cations_1e14_per_cm2": {"Li": 1.81, "Nb": 5.44}, "method": "Learned potentials made this structure. NEP89 quenched the two films, and PET-MAD relaxed them, and then, with every mass set to 25 u, melted the middle of the stack at 5000 K, held it at 3200 K for 4.5 ps, cooled it to 1400 K in 9 ps and then to 100 K, and relaxed it. r²SCAN at 500 eV (PAW, Γ point, dipole correction) then relaxed it for up to 12 steps, towards 0.12 eV/Å. Atoms tagged 0 stayed where the potentials put them, and those tagged 2 moved as one body. The undoped stacks' and crystalline oxides' values were calculated beforehand in the DFT code, with the same PAW files. A threshold shift is the vacuum step of a blank, which is the same stack with a layer of HfO₂, less this stack's.", "check_against_measurements": "This method missed its check: for six elements, differences between mean shifts were 0.32 V off, where 0.25 was allowed and predicting no change gives 0.44. That supports a large change's direction, and not its size. The other quantities are unchecked. No measured shift was compared for Li. No measured shift was compared for Nb.", "limits": "There is no silicon channel, gate metal or fixed charge, and the layer was put at the interface by hand. The potentials have no explicit long-range electrostatics. PET-MAD's energies favour large dipoles more than r²SCAN's do, so it probably exaggerates differences between layers. The slab's free faces can set its gap. The melt's height is fixed by an assumed volume for each oxide, which the added thickness mostly repeats.", "note": "This is one small glass. Its step scatters from glass to glass by 0.6 to 1.2 V, depending on the layer, so only the mean of many is a prediction. A state's shares are as the DFT code divides it among the atoms, and another division would give other shares.", "zero_of_the_shifts": "The blank only adds HfO₂ to HfO₂, which should shift nothing, yet its vacuum step lies 0.26 ± 0.05 V from that of the stack with no layer, for an unknown cause. So the zero of these shifts is unsure by about that much, and those from the blank were mostly more negative than the measured ones.", "threshold_shift_of_all_cells_V": {"mean": -0.38, "standard_error": 0.066, "cells": 128, "mean_from_the_stack_with_no_layer": -0.116}, "r2SCAN": {"vacuum_step_hafnia_less_silica_eV": -1.101, "slab_gap_eV": 3.39, "highest_filled_state_shares": {"O": 0.95, "Si": 0.01, "Hf": 0.02, "Li": 0.0, "Nb": 0.02}, "lowest_empty_state_shares": {"O": 0.33, "Si": 0.02, "Hf": 0.03, "Li": 0.0, "Nb": 0.62}, "threshold_shift_V": -0.322, "largest_force_left_eV_per_angstrom": 0.044, "dopants": {"Li": {"effective_coordination_number": 3.09, "oxygen_bond_angstrom": 1.843, "share_of_its_oxygens_on_Si": 0.43, "share_of_its_oxygens_on_Hf": 0.43}, "Nb": {"effective_coordination_number": 4.44, "oxygen_bond_angstrom": 1.913, "share_of_its_oxygens_on_Si": 0.26, "share_of_its_oxygens_on_Hf": 0.63}}, "Si_O_Si_bridges": 42, "oxygens_on_one_Si": 11, "O_O_bonds": 0}, "structure_from_the_learned_potentials": {"cell_angstrom": [10.5, 10.5, 29.0], "elements": "O O Si O O O O O O Si Si O Si Si Si O O O Si O O O Si O O O Si Si O O Si O O O Si O Si O O Si O O O O O Si O Si O Si Si O O Si Si Si O O O O O Si O O O O Si Si O O O O Hf Hf O Hf O O Hf O Hf O O Hf Hf O Hf O Hf O O O O O O Hf O O O O O Hf O Hf O O Hf Hf O O Hf O O O O O O O O O Hf O O O O Hf O O Hf Hf Hf O O Hf O Hf Hf O O O O O Hf O O Li Nb O O O O O O O O Nb O Nb O Nb Li O O O O Nb Nb O", "tags": "100001000111110101000100000111101001000111011101100111001001000100101010111212121111222121222211111122111121212122212122121122121111222222221122111111111111111111111111", "positions_angstrom": [[5.421, 4.359, 10.149], [2.27, 1.735, 8.354], [4.449, 5.534, 6.157], [8.019, 7.15, 5.164], [8.524, 3.012, 6.389], [10.479, 5.073, 10.477], [5.318, 6.712, 5.416], [0.569, 9.319, 8.604], [6.514, 10.289, 7.654], [3.213, 0.869, 9.388], [2.587, 7.6, 11.728], [5.807, 8.747, 9.732], [9.311, 1.234, 11.858], [1.508, 0.136, 11.989], [6.81, 8.898, 8.472], [7.89, 0.487, 11.876], [5.598, 1.404, 5.791], [8.334, 9.038, 9.091], [6.651, 0.181, 6.056], [6.735, 7.722, 7.362], [9.37, 0.597, 7.808], [8.398, 0.346, 18.132], [8.494, 4.187, 7.501], [1.124, 5.967, 8.28], [9.398, 8.479, 6.855], [2.342, 7.92, 7.133], [1.857, 1.486, 6.766], [9.384, 3.905, 10.159], [4.584, 1.234, 9.974], [1.853, 6.768, 12.902], [6.306, 1.783, 14.844], [7.057, 4.287, 8.202], [3.864, 3.121, 12.173], [2.818, 5.676, 6.063], [5.484, 4.293, 8.546], [1.585, 0.607, 13.552], [4.62, 2.615, 6.289], [8.17, 0.663, 5.62], [8.886, 5.684, 7.085], [5.734, 8.014, 11.185], [2.159, 9.201, 11.714], [6.586, 6.663, 10.921], [1.88, 10.378, 6.535], [4.221, 7.66, 11.679], [9.524, 1.775, 13.395], [1.422, 5.465, 9.798], [4.791, 5.529, 7.752], [2.44, 3.117, 11.444], [6.474, 8.858, 12.362], [1.972, 9.331, 7.768], [1.638, 6.504, 6.813], [7.971, 4.451, 10.74], [9.535, 2.445, 10.84], [6.527, 5.078, 11.152], [9.27, 1.555, 6.485], [6.573, 7.714, 5.742], [2.105, 6.808, 10.389], [0.367, 1.914, 6.208], [4.869, 4.063, 5.557], [6.097, 0.564, 13.772], [4.868, 2.918, 7.891], [9.285, 6.987, 6.203], [3.149, 9.836, 8.76], [5.652, 4.925, 15.182], [9.59, 3.572, 8.529], [6.321, 9.27, 5.27], [7.193, 10.103, 13.083], [9.541, 9.507, 8.111], [2.195, 1.351, 10.971], [3.066, 2.214, 5.969], [2.338, 4.111, 10.115], [0.346, 6.641, 5.811], [5.107, 4.425, 19.686], [8.357, 4.458, 19.716], [10.175, 0.502, 20.084], [3.188, 0.741, 22.299], [7.098, 3.019, 14.182], [8.438, 9.832, 21.82], [4.959, 9.457, 19.604], [6.686, 7.427, 23.833], [6.684, 1.748, 18.478], [8.371, 2.893, 18.284], [10.198, 5.754, 20.166], [0.868, 5.171, 13.66], [10.187, 5.988, 22.31], [3.184, 4.614, 23.784], [8.441, 3.324, 23.406], [6.678, 3.152, 20.016], [4.939, 8.575, 23.404], [5.66, 5.494, 18.085], [1.439, 7.104, 22.018], [4.936, 1.859, 22.013], [4.938, 7.106, 22.015], [3.185, 9.865, 23.767], [10.115, 8.462, 19.852], [8.439, 9.616, 19.776], [10.153, 3.163, 20.033], [9.373, 5.249, 13.632], [10.098, 0.923, 16.191], [6.687, 0.428, 20.121], [10.186, 7.426, 23.833], [3.188, 5.988, 22.31], [3.026, 3.168, 19.597], [1.259, 4.339, 19.74], [3.255, 5.712, 20.065], [6.959, 1.211, 16.238], [6.687, 5.991, 22.307], [10.1, 1.813, 18.427], [10.191, 2.174, 23.826], [0.776, 3.419, 17.844], [8.438, 8.578, 23.405], [2.963, 4.574, 14.483], [8.443, 4.583, 21.827], [1.442, 1.858, 22.008], [1.433, 9.83, 21.82], [5.065, 2.939, 18.125], [6.69, 9.87, 23.776], [3.22, 0.466, 20.146], [4.943, 9.831, 21.821], [10.192, 4.616, 23.784], [1.517, 9.711, 19.673], [3.188, 2.171, 23.833], [6.705, 5.642, 20.306], [1.504, 8.276, 18.135], [4.933, 4.58, 21.827], [4.937, 3.324, 23.408], [9.155, 8.517, 17.214], [6.688, 4.617, 23.778], [3.089, 7.012, 18.482], [6.75, 7.065, 17.607], [10.206, 7.101, 18.407], [1.538, 0.767, 18.292], [8.436, 7.107, 22.016], [10.19, 0.739, 22.3], [6.688, 2.177, 23.829], [1.438, 8.574, 23.404], [6.688, 0.741, 22.301], [3.19, 7.424, 23.836], [10.187, 9.868, 23.775], [8.439, 1.858, 22.013], [8.451, 6.052, 18.345], [4.772, 7.998, 18.08], [1.44, 3.323, 23.406], [1.438, 4.579, 21.825], [8.252, 9.77, 14.314], [4.934, 4.379, 16.809], [3.331, 1.748, 18.339], [10.45, 0.117, 11.564], [7.513, 6.483, 15.823], [4.846, 0.44, 18.194], [8.767, 4.043, 16.06], [6.663, 8.97, 16.51], [3.188, 8.472, 19.995], [6.909, 8.442, 19.323], [0.87, 5.756, 15.612], [0.348, 1.628, 14.669], [1.259, 5.75, 18.21], [1.85, 4.476, 16.54], [5.973, 4.792, 12.616], [7.877, 4.873, 14.858], [5.258, 2.32, 11.169], [1.258, 3.544, 12.432], [3.356, 5.418, 17.062], [2.844, 2.593, 16.773], [4.77, 2.368, 14.941], [8.162, 9.853, 16.28], [4.66, 4.008, 13.962], [0.841, 3.317, 15.035]]}, "structure_after_r2SCAN": {"cell_angstrom": [10.5, 10.5, 29.0], "elements": "O O Si O O O O O O Si Si O Si Si Si O O O Si O O O Si O O O Si Si O O Si O O O Si O Si O O Si O O O O O Si O Si O Si Si O O Si Si Si O O O O O Si O O O O Si Si O O O O Hf Hf O Hf O O Hf O Hf O O Hf Hf O Hf O Hf O O O O O O Hf O O O O O Hf O Hf O O Hf Hf O O Hf O O O O O O O O O Hf O O O O Hf O O Hf Hf Hf O O Hf O Hf Hf O O O O O Hf O O Li Nb O O O O O O O O Nb O Nb O Nb Li O O O O Nb Nb O", "tags": "100001000111110101000100000111101001000111011101100111001001000100101010111212121111222121222211111122111121212122212122121122121111222222221122111111111111111111111111", "positions_angstrom": [[5.472, 4.331, 10.148], [2.27, 1.735, 8.354], [4.449, 5.534, 6.157], [8.019, 7.15, 5.164], [8.524, 3.012, 6.389], [10.576, 5.022, 10.476], [5.318, 6.712, 5.416], [0.569, 9.319, 8.604], [6.514, 10.289, 7.654], [3.262, 0.87, 9.353], [2.733, 7.538, 11.686], [5.808, 8.737, 9.724], [9.487, 1.159, 11.794], [1.689, 0.077, 11.919], [6.81, 8.898, 8.472], [8.088, 0.376, 11.771], [5.598, 1.404, 5.791], [8.334, 9.034, 9.087], [6.651, 0.181, 6.056], [6.735, 7.722, 7.362], [9.37, 0.597, 7.808], [8.754, 0.272, 17.982], [8.494, 4.187, 7.501], [1.124, 5.967, 8.28], [9.398, 8.479, 6.855], [2.342, 7.92, 7.133], [1.857, 1.486, 6.766], [9.47, 3.863, 10.158], [4.67, 1.215, 9.859], [1.996, 6.717, 12.859], [6.564, 1.714, 14.705], [7.057, 4.287, 8.202], [4.01, 3.079, 12.094], [2.818, 5.676, 6.063], [5.484, 4.293, 8.546], [1.82, 0.577, 13.46], [4.62, 2.615, 6.289], [8.17, 0.663, 5.62], [8.886, 5.684, 7.085], [5.851, 7.949, 11.143], [2.334, 9.141, 11.655], [6.705, 6.621, 10.772], [1.88, 10.378, 6.535], [4.365, 7.564, 11.675], [9.717, 1.689, 13.331], [1.501, 5.434, 9.776], [4.791, 5.529, 7.752], [2.572, 3.082, 11.395], [6.66, 8.743, 12.303], [1.972, 9.331, 7.768], [1.638, 6.504, 6.813], [8.049, 4.373, 10.739], [9.675, 2.394, 10.798], [6.626, 5.054, 11.097], [9.27, 1.555, 6.485], [6.573, 7.714, 5.742], [2.233, 6.758, 10.348], [0.367, 1.914, 6.208], [4.869, 4.063, 5.557], [6.343, 0.453, 13.691], [4.868, 2.918, 7.891], [9.285, 6.987, 6.203], [3.149, 9.836, 8.76], [5.873, 4.808, 15.1], [9.59, 3.572, 8.529], [6.321, 9.27, 5.27], [7.418, 9.99, 12.985], [9.541, 9.507, 8.111], [2.336, 1.315, 10.908], [3.066, 2.214, 5.969], [2.436, 4.082, 10.07], [0.346, 6.641, 5.811], [5.456, 4.36, 19.554], [8.718, 4.405, 19.566], [10.531, 0.425, 19.949], [3.556, 0.673, 22.149], [7.296, 2.959, 13.981], [8.806, 9.765, 21.67], [5.308, 9.426, 19.451], [7.055, 7.36, 23.683], [7.045, 1.701, 18.314], [8.747, 2.832, 18.147], [10.547, 5.687, 20.009], [1.001, 5.127, 13.615], [10.556, 5.921, 22.16], [3.552, 4.546, 23.634], [8.809, 3.256, 23.256], [7.043, 3.097, 19.854], [5.307, 8.508, 23.254], [5.943, 5.461, 17.964], [1.807, 7.037, 21.868], [5.305, 1.791, 21.863], [5.306, 7.039, 21.865], [3.554, 9.797, 23.617], [10.449, 8.396, 19.644], [8.787, 9.562, 19.641], [10.525, 3.08, 19.918], [9.54, 5.228, 13.506], [10.418, 0.865, 16.062], [7.041, 0.378, 19.966], [10.554, 7.359, 23.683], [3.556, 5.92, 22.16], [3.373, 3.108, 19.455], [1.608, 4.275, 19.613], [3.626, 5.651, 19.929], [7.282, 1.189, 16.084], [7.055, 5.923, 22.157], [10.459, 1.744, 18.312], [10.56, 2.106, 23.676], [1.1, 3.37, 17.72], [8.806, 8.51, 23.255], [3.162, 4.508, 14.4], [8.811, 4.515, 21.677], [1.81, 1.79, 21.858], [1.802, 9.762, 21.67], [5.409, 2.886, 17.989], [7.058, 9.802, 23.626], [3.587, 0.405, 19.985], [5.311, 9.763, 21.671], [10.561, 4.549, 23.634], [1.871, 9.632, 19.516], [3.556, 2.103, 23.683], [7.076, 5.586, 20.144], [1.878, 8.21, 17.984], [5.302, 4.513, 21.677], [5.305, 3.256, 23.258], [9.565, 8.441, 16.961], [7.056, 4.549, 23.628], [3.463, 6.955, 18.348], [7.066, 7.011, 17.497], [10.566, 7.033, 18.207], [1.891, 0.695, 18.151], [8.805, 7.04, 21.866], [10.558, 0.671, 22.15], [7.056, 2.109, 23.679], [1.806, 8.506, 23.254], [7.056, 0.674, 22.151], [3.558, 7.357, 23.686], [10.555, 9.8, 23.625], [8.807, 1.79, 21.863], [8.8, 6.004, 18.178], [5.125, 7.97, 17.942], [1.809, 3.255, 23.256], [1.806, 4.511, 21.675], [8.518, 9.652, 14.164], [5.227, 4.316, 16.727], [3.672, 1.704, 18.185], [10.638, 0.058, 11.489], [7.693, 6.453, 15.672], [5.184, 0.396, 18.029], [8.908, 4.009, 15.915], [7.013, 8.955, 16.449], [3.546, 8.417, 19.855], [7.264, 8.388, 19.198], [1.09, 5.74, 15.554], [0.6, 1.62, 14.548], [1.631, 5.691, 18.096], [2.147, 4.452, 16.418], [6.098, 4.841, 12.576], [8.029, 4.832, 14.71], [5.362, 2.344, 10.989], [1.397, 3.458, 12.403], [3.676, 5.382, 16.89], [3.159, 2.556, 16.634], [5.014, 2.265, 14.811], [8.521, 9.782, 16.13], [4.85, 3.926, 13.883], [1.023, 3.321, 14.974]]}, "run_times": ["melt and quench of 2 cells with the learned potential PET-MAD, 64 runs (168 atoms): 2,368 to 6,025 s each on 4 vCPUs (AMD EPYC, Intel Xeon).", "r²SCAN relaxation, 128 runs (168 atoms): 86 to 1,017 s each on 16 vCPUs (AMD EPYC, Intel Xeon).", "HSE06 single point, 4 runs (168 atoms): 381 to 480 s each on 16 vCPUs (AMD EPYC)."]}